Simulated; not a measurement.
{"formula": "BaMg5Bi4", "space_group": "P-3m1", "property": "band gap", "method": {"name": "HSE06, without phonons or spin–orbit coupling, but for the values that name the coupling", "program": "dft", "known_error": "In our tests on 56 compounds of Tl, Pb or Bi, HSE06 without spin–orbit coupling missed the measured gap by 0.5 eV on average, and was usually too wide."}, "notes": ["The change that spin–orbit coupling makes to the gap is from HSE06 made self-consistent with it.", "In our tests on 16 gaps under 4 eV, HSE06 with the coupling was 0.2 eV narrower than measured on average, and it can be 1 eV narrower in an ionic crystal."], "caution": "Some of these results are doubtful; see the notes after them.", "values": {"band_gap_eV": 0.59, "gap_type": "indirect", "valence_top_at": "Γ", "conduction_bottom_at": "M", "least_direct_gap_eV": 0.66, "least_direct_gap_at": "Γ", "band_gap_with_spin_orbit_eV": 0.0}, "structure": {"cell": {"a": 4.756, "c": 15.643}, "sites": [["Ba", "1a", 0, 0, 0], ["Mg", "1b", 0, 0, 0.5], ["Mg", "2d", "1/3", "2/3", 0.2048], ["Mg", "2d", "1/3", "2/3", 0.67], ["Bi", "2d", "1/3", "2/3", 0.3962], ["Bi", "2d", "1/3", "2/3", 0.8581]], "relaxed_in": "r²SCAN+rVV10", "starting_structure": "a calculated one, made by putting other elements into a structure from the Materials Project or the Crystallography Open Database and relaxing it with the learned potential PET-OMat"}, "ground_state": {"method": "r²SCAN+rVV10", "program": "dft", "energy_above_hull_meV_per_atom": 7, "band_gap_eV": 0.55, "band_gap_with_spin_orbit_eV": 0.0, "magnetic_order": "none"}, "notes_on_the_results": {"notes": ["With the coupling, any gap is under 0.05 eV."]}, "run_times": {"this_property": ["HSE06 single point with band energies, 2 runs (10 atoms): 28 s (36 k-points, bands at 3 k-points) and 29 s (72 k-points, bands at 1 k-point) on 16 vCPUs (AMD EPYC).", "HSE06+SOC single point (10 atoms, 36 k-points): 4.0 min on 16 vCPUs (AMD EPYC).", "Together these used 79 vCPU-minutes."]}}